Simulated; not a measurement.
{"formula": "MgSc2Se4", "space_group": "I-42d", "property": "refractive index and optical absorption", "method": {"name": "r²SCAN by independent particles, moved to HSE06's gap, without excitons, local fields, phonons or spin–orbit coupling", "program": "dft", "known_error": "In our tests on 54 crystals with direct gaps over 1.2 eV, it missed the refractive index measured below the gap by 3% on average, while Abbe numbers were about a quarter too high, and absorption near the edge was often only half the measured."}, "notes": ["The onsets share the error of HSE06's gap. In our tests on 150 semiconductors to which it gave 1 to 4 eV, HSE06 missed the measured gap by 0.3 eV on average, and was up to about 1 eV too narrow in ionic ones.", "The remaining notes are on the crystal's structure and ground state.", "The gap in r²SCAN is typically 20 to 30% too narrow, by our tests."], "caution": "Some of these results are doubtful; see the notes after them.", "values": {"refractive_index_at_long_wavelengths": 2.72, "electronic_permittivity": 7.42, "refractive_index_at_589_nm": 3.13, "refractive_index_at_589_nm_by_polarisation": {"across c": 3.06, "along c": 3.25}, "birefringence_at_long_wavelengths": 0.066, "birefringence_at_589_nm": 0.184, "abbe_number": null, "onset_of_direct_absorption_at_1_per_μm_eV": 2.17, "onset_above_band_gap_eV": 0.26, "onset_of_direct_absorption_at_10_per_μm_eV": 2.81, "direct_absorption_at_589_nm_per_μm": 0.79, "efficiency_of_an_ideal_solar_cell_0.5_μm_thick_by_direct_absorption_percent": 17.3}, "structure": {"cell": {"a": 9.193, "c": 7.863}, "sites": [["Mg", "4a", 0, 0, 0], ["Sc", "8d", 0.2649, 0.25, 0.125], ["Se", "16e", 0.0491, 0.2388, 0.3632]], "relaxed_in": "r²SCAN", "starting_structure": "a calculated one from the Alexandria database"}, "ground_state": {"method": "r²SCAN", "program": "dft", "energy_above_hull_meV_per_atom": 72, "magnetic_order": "none"}, "notes_on_the_results": {"notes": ["Every transition is moved up by 0.54 eV, which makes the least direct gap 1.91 eV, as in HSE06. That is also its band gap.", "The transition across r²SCAN's least direct gap, at Γ, is forbidden or nearly so: its Kane energy 2|p|²/m is under 0.01 eV. The first transition at that point whose mean Kane energy is 1 eV or more lies 0.75 eV higher.", "Some polarisation reaches 1 per μm at 2.05 eV, and at 2.26 eV all of them do, a spread of 0.21 eV. By axis, it is first reached at 2.26 eV across c and 2.05 eV along c.", "Up to 9 eV, the mean ε₂, smoothed by 0.1 eV, has peaks of 11 at 3.4 eV, 7.5 at 5.1 eV and 7.3 at 6.3 eV.", "Light of 589 nm lies above the direct gap, so the index there is the real part of a complex one, which we haven't tested and which can change fast with the wavelength. The mean index rises by 0.3955 from 656 to 486 nm, for an Abbe number of 5.4, which doesn't count, since the crystal absorbs at or near those wavelengths.", "Sunlight (AM1.5G) offers 16.8 mA/cm² above the band gap of 1.91 eV, of which a film 500 nm thick on a mirror, with no reflection at its front, absorbs 11.8. With only the radiative loss of a perfect absorber with that gap, a film's efficiency would be 17.3%.", "The remaining notes are on the crystal's structure and ground state.", "The crystal lies 72 meV per atom above another structure of this formula, one from the Materials Project in space group Fd-3m."]}, "run_times": {"this_property": ["HSE06 single point with band energies (14 atoms, 45 k-points, bands at 4 k-points): 46 s on 16 vCPUs (Intel Xeon).", "r²SCAN single point with independent-particle optics (14 atoms, 45 k-points, 178 bands, k·p interpolation between the k-points): 97 s on 4 vCPUs (Intel Xeon).", "r²SCAN single point with independent-particle optics (14 atoms, 45 k-points, 1 k-point for the optics, 41 empty bands): 33 s on 4 vCPUs (Intel Xeon).", "Together these used 21 vCPU-minutes."]}}